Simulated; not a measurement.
{"formula": "Ba2CuAuP2", "space_group": "P-6m2", "property": "optical response and colour of a metal", "method": {"name": "r²SCAN+rVV10", "program": "dft", "known_error": "In our tests on 21 metals, its reflectance near 633 nm missed the measured one by 4 percentage points in the median, but by 19 to 28 in copper, TiN and AuAl₂, and in an earlier test by 38 in VN."}, "notes": ["The spectrum is that of independent particles, without local fields or spin–orbit coupling. The free electrons' damping isn't calculated, but taken as 0.1 eV. The transitions between bands are smeared by 0.1 eV, and their lifetimes, which would smooth peaks and dips, are left out.", "A reflectance is a flat surface's at normal incidence, and the colour is that of its mirror reflection in daylight. They and ε are means over polarisations. The film is free-standing and has that mean ε, and the sunlight is AM1.5G. The sphere is far smaller than the wavelength, and a value for a range is a mean over photon energy.", "The lowest plasmon is taken as the first energy at which ε₁ rises through zero with an ε₂ under 2, or under 5 if that zero is sharp. The strongest peak of energy loss can lie far higher. Over 8 eV ε₁ often grazes zero, so the plasmon can be many eV wide, and another zero could have counted. Its energy hasn't been tested against measurement."], "values": {"unscreened_plasma_energy_of_free_electrons_eV": 1.71, "least_unscreened_plasma_energy_over_polarisations_eV": 0.97, "polarisation_of_plasmon_and_onset": "across c", "lowest_plasmon_eV": 11.85, "interband_onset_eV": null, "reflectance_percent": {"450 nm": 37, "550 nm": 44, "633 nm": 41, "650 nm": 40}, "permittivity_at_633_nm": {"ε1": 15, "ε2": 11}, "interband_ε2": {"0.5 eV": 9.9, "0.75 eV": 5.7, "1 eV": 1.6, "1.25 eV": 2.6, "1.5 eV": 4.8, "2 eV": 13, "3 eV": 8.5, "5 eV": 6.6}, "colour_CIELAB": {"L*": 71, "a*": -2, "b*": 7, "C*": 7}, "sunlight_absorbed_by_an_opaque_piece_percent": 64, "daylight_through_a_10_nm_film_percent": 32, "width_of_hyperbolic_range_eV": 0.0, "absorption_of_a_small_sphere_in_water_um2_per_um3": {"400 to 700 nm": 13, "700 to 1350 nm": 1.9}, "mean_interband_ε2_from_800_to_2500_nm": 4.4}, "structure": {"cell": {"a": 4.296, "c": 9.117}, "sites": [["Ba", "2g", 0, 0, 0.2455], ["Cu", "1c", "1/3", "2/3", 0], ["Au", "1f", "2/3", "1/3", 0.5], ["P", "1d", "1/3", "2/3", 0.5], ["P", "1e", "2/3", "1/3", 0]], "relaxed_in": "r²SCAN+rVV10", "starting_structure": "a calculated one from the Open Quantum Materials Database"}, "ground_state": {"method": "r²SCAN+rVV10", "program": "dft", "energy_above_hull_meV_per_atom": 15, "magnetic_order": "none"}, "notes_on_the_results": {"notes": ["The free electrons' plasma energy is 1.71 eV (2.0 across c and 1.0 along c). The plasmon is given for light polarised across c, where the crystal conducts best. That polarisation's ε₁ first rises through zero at 0.50 eV, but with an ε₂ of 17 that is too damped to count as a plasmon. The lowest zero that is sharp, or has little loss, is the plasmon at 11.85 eV.", "Up to 8 eV, the mean ε₂ of the transitions between bands has local peaks of 10 at 0.4 eV, 16 at 2.2 eV, 9.3 at 4.1 eV and 8.7 at 5.4 eV. For light polarised across c, the ε₂ of the transitions between bands is already over 1 at 0.3 eV, the lowest energy that is looked at, so no onset is given. A clear window, in which it stays under 1 just above the plasmon, is looked for only where the plasmon lies under 5 eV.", "At 633 nm, by axis, ε is 15 + 15i across c and 13 + 3.9i along c. Depending on the polarisation, it reflects 45% across c and 34% along c, a contrast of 11 points.", "The absorption of a small sphere of it in water has no strong, clear peak between 0.5 and 5 eV, but rises to 44 μm² per μm³ by 5 eV. The sphere's plasmon needs ε₁ near −3.5 and a small ε₂.", "From 6.33 eV to 7.52 eV, ε₁ is negative for one polarisation and positive for another, and that is the widest of several such stretches. But to count as hyperbolic it has to be larger in size than ε₂ in both, and no such range is 0.05 eV wide. Within that stretch it comes nearest at 6.69 eV, where ε is −0.80 + 4.5i across c and 0.79 + 4.2i along c."]}, "run_times": {"this_property": ["r²SCAN+rVV10 single point with independent-particle optics (6 atoms, 500 k-points, 86 bands, k·p interpolation between the k-points): 52 s on 4 vCPUs (AMD EPYC)."]}}